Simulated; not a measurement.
{"material": "amorphous Ti₅₀Bi₄₅Ge₅ oxide", "nominal_atomic_percent": {"Bi": 16.22, "Ge": 1.8, "O": 63.96, "Ti": 18.02}, "how_its_cells_were_made": "The learned potential PET-MAD-S 1.6 cooled 6 melts of about 99 atoms (starting temperature 3300 to 3800 K) at 74 to 84 K/ps, with its pressure corrected to DFT's, to 45% of their starting temperature, and then to 300 K in a few ps. VASP, in r²SCAN+rVV10 without spin, then relaxed each glass's atoms and volume at 0 K. Springs kept the hot anions from pairing. So fast a quench leaves more disorder than a real glass has, and the composition may really crystallise or unmix.", "cell": "Number 1 of 6. One cell's values scatter about the glass's.", "atoms_in_the_cell": {"Bi": 16, "Ge": 2, "O": 64, "Ti": 18}, "structure": {"method": "A learned potential's quench, last relaxed in r²SCAN+rVV10 by our DFT code.", "cubic_cell_side_angstrom": 11.163, "positions_angstrom": {"Bi": [[11.15, 9.73, 0.35], [7.23, 10.72, 5.0], [6.74, 9.23, 10.29], [0.84, 10.04, 7.65], [7.77, 2.77, 6.11], [6.34, 2.45, 10.41], [10.88, 6.95, 9.71], [3.76, 5.62, 9.99], [9.81, 2.69, 0.85], [4.02, 10.15, 1.29], [3.06, 2.23, 1.37], [4.11, 2.88, 7.71], [9.14, 8.09, 6.72], [4.53, 8.21, 7.7], [0.57, 2.41, 8.47], [7.98, 5.58, 3.76]], "Ge": [[1.78, 3.24, 4.62], [1.01, 4.54, 0.04]], "O": [[6.3, 7.32, 0.28], [0.37, 1.14, 6.54], [2.04, 9.1, 4.83], [0.57, 2.29, 3.8], [2.7, 7.2, 7.84], [4.62, 8.75, 2.91], [8.52, 8.84, 4.88], [3.24, 0.68, 11.02], [8.91, 10.03, 7.84], [2.66, 4.29, 3.5], [8.69, 5.79, 6.13], [0.86, 2.78, 11.0], [2.5, 4.47, 8.38], [3.03, 2.17, 5.26], [7.04, 7.83, 2.87], [7.83, 3.46, 3.43], [3.79, 0.62, 2.72], [10.39, 5.65, 4.05], [5.0, 3.2, 3.73], [0.73, 5.04, 1.73], [1.48, 9.91, 2.01], [5.24, 6.12, 8.03], [10.97, 0.41, 9.0], [4.59, 7.87, 5.64], [7.59, 4.23, 11.06], [9.04, 6.19, 1.76], [10.43, 4.86, 10.67], [2.85, 4.51, 0.59], [8.18, 1.56, 7.79], [7.65, 1.79, 1.27], [1.53, 7.08, 2.9], [5.69, 1.66, 5.96], [6.39, 5.48, 2.0], [10.43, 8.31, 3.09], [8.8, 9.25, 1.0], [5.19, 2.61, 1.09], [4.67, 9.76, 9.92], [9.31, 2.57, 9.93], [8.74, 1.02, 5.15], [1.53, 5.95, 10.22], [8.09, 10.53, 3.0], [11.01, 10.79, 4.29], [0.37, 6.36, 6.71], [8.47, 6.32, 9.96], [2.56, 1.64, 8.52], [9.93, 3.2, 5.63], [0.71, 8.99, 9.51], [4.26, 6.19, 3.35], [6.14, 5.18, 5.45], [8.05, 11.14, 10.31], [5.11, 1.11, 8.76], [3.49, 5.12, 5.93], [11.05, 7.58, 0.58], [2.89, 10.2, 7.97], [9.91, 0.58, 1.1], [6.26, 10.37, 0.87], [6.27, 1.02, 3.53], [10.09, 4.54, 7.99], [7.41, 4.39, 8.18], [4.74, 3.68, 9.66], [3.76, 6.89, 1.08], [1.12, 4.12, 5.98], [4.5, 10.64, 5.11], [7.19, 7.65, 7.31]], "Ti": [[10.9, 6.48, 2.48], [4.56, 1.29, 4.58], [9.03, 0.38, 8.79], [0.76, 9.42, 3.58], [6.45, 2.56, 2.63], [3.72, 0.13, 9.28], [5.43, 7.07, 2.02], [10.41, 4.97, 6.06], [4.52, 4.83, 4.52], [8.93, 4.4, 9.37], [7.7, 5.98, 0.44], [6.78, 5.82, 7.15], [2.09, 5.67, 7.02], [8.57, 8.76, 2.83], [10.65, 1.33, 5.02], [8.14, 11.13, 1.17], [3.86, 9.06, 4.55], [2.65, 5.85, 2.21]]}}, "density": {"method": "The volume that VASP's r²SCAN+rVV10 gave after the learned potential's quench.", "known_error": "It was 4% from the measured density (root mean square) in 45 oxide glasses and dense films.", "g_per_cm3": 6.41}, "thermal_conductivity": {"method": "Calculated by the harmonic theory of Allen and Feldman, in r²SCAN+rVV10 without spin, by our plane-wave PAW DFT code. That relaxed the cell's atoms again at its volume, to 0.003 eV/Å, and found its force constants by perturbation theory, at 500 eV and Γ. They were interpolated to 4×4×4 wavevectors, with the long-ranged forces of the Born charges. A mode's diffusivity sums its couplings to the others by the heat flux, and we gave that sum's delta function a Gaussian's standard deviation of 1 meV, which is four spacings of the lower half of the modes. The modes have Bose–Einstein statistics, and the structure is frozen at every temperature. Anharmonicity, the long free paths of sound waves, any electrons' heat and a film's interfaces are left out.", "known_error": "It usually reads low, and it failed its check on films. For about 55 bulk oxide glasses at room temperature, it gave a median 0.8 of the measured value, and 0.65 to 1.1 for eight in ten. About a quarter of those were measured as diffusivities, which we multiplied by our own heat capacities. For 19 oxide and nitride films the median was 0.8 too, but that range was 0.5 to 1.6, and it predicted the changes between one laboratory's films no better than assuming none. In–Zn and In–Ga–Zn oxides read 0.45 to 0.75, and no oxide of Hf or Zr could be checked. Other temperatures are nearly unchecked, and the cold values can be much lower still, as Si₃N₄'s was at 100 K.", "at_300_k_w_per_m_k": 0.759, "along_x_y_and_z_at_300_k_w_per_m_k": [0.845, 0.737, 0.695], "by_temperature_w_per_m_k": {"100 K": 0.359, "150 K": 0.51, "200 K": 0.621, "250 K": 0.701, "300 K": 0.759, "400 K": 0.831, "500 K": 0.871, "600 K": 0.895}}, "dielectric_response": {"method": "Perturbation theory in r²SCAN+rVV10 by our DFT code, on a shifted 2×2×2 mesh, with the ions' part from the harmonic modes at Γ. One soft mode can dominate that part in a cell.", "known_error": "These weren't themselves checked against measurements. In 356 oxide cells both constants were a median 2% above those of a method in VASP, whose static constant erred by about 25% against measured oxides. That one was 1.6 to 1.8 times too high for five of nine films with much La or Zr, and only 0.4 to 0.6 of the four highest measured constants, those of Nb₂O₅, SrTa₂O₆, LaLuO₃ and a bismuth borate.", "electronic_dielectric_constant": 5.31, "static_dielectric_constant": 33.3, "mean_born_charges_e": {"Bi": 4.37, "Ge": 3.81, "O": -2.65, "Ti": 5.12}}, "run_times": ["r²SCAN+rVV10 relaxation, perturbation theory with a field and Allen–Feldman sums in our DFT code (100 atoms): 699 s on 16 vCPUs (AMD EPYC)."]}